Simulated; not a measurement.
{"formula": "K2Ni3S4", "space_group": "Fddd", "property": "Seebeck coefficient against doping and temperature", "of": {"carriers": "holes"}, "method": {"name": "Boltzmann equation at a constant relaxation time, on HSE06's bands with spin–orbit coupling, as our own script fitted them to its levels and r²SCAN's", "program": "The DFT code and BoltzTraP2 26.3.1", "known_error": "In our tests on 16 doped crystals with gaps under 1 eV in r²SCAN, it missed 66 measured coefficients by 20 μV/K in the median, and nine in ten by under 70. Our checks add no k-points between the lines that a note describes, so a value can occasionally be off by several times what they show, above all where many bands cross near an edge, as in a supercell."}, "notes": ["Each mass is that of one parabolic band with as many holes and the same conductivity or Seebeck coefficient.", "While one sign of carrier conducts, the coefficient depends on how the relaxation time changes with energy, and not on its length. The second set of values has scattering in proportion to the density of states, which in doped crystals missed measurements by more, nearly always falling short, and sometimes had the wrong sign.", "The highest power factor is sought among the dopings of 10¹⁷ to 10²¹ per cm³ that give the coefficient the carriers' own sign, and leave the Fermi level within 0.5 eV of the gap.", "Doping only moves the Fermi level in the static crystal's bands, which is crude at 10²¹ per cm³. Phonon drag and polarons are left out, and whether the crystal can be so doped or so heated isn't calculated."], "caution": "Some of these results are doubtful; see the notes after them.", "structure": {"origin_choice": 2, "cell": {"a": 5.717, "b": 10.016, "c": 26.219}, "sites": [["K", "16g", 0.125, 0.125, 0.5458], ["Ni", "8a", 0.125, 0.125, 0.125], ["Ni", "16g", 0.125, 0.125, 0.3744], ["S", "32h", 0.121, 0.2912, 0.0699]], "relaxed_in": "r²SCAN", "starting_structure": "a measured one from the Crystallography Open Database"}, "values": {"net_doping_per_cm3": [1e+18, 1e+19, 1e+20, 1e+21], "seebeck_coefficient_microvolt_per_K": {"300 K": [646, 447, 250, 64], "600 K": [704, 506, 308, 115], "900 K": [737, 539, 340, 144]}, "seebeck_coefficient_with_scattering_by_density_of_states_microvolt_per_K": {"300 K": [628, 430, 236, 50], "600 K": [687, 489, 291, 96], "900 K": [718, 520, 321, 124]}, "seebeck_coefficient_by_axis_microvolt_per_K": {"a": {"300 K": [645, 447, 249, 64], "600 K": [704, 506, 308, 115], "900 K": [737, 539, 340, 144]}, "b": {"300 K": [647, 448, 250, 64], "600 K": [705, 506, 308, 115], "900 K": [737, 539, 340, 143]}, "c": {"300 K": [null, null, null, null], "600 K": [null, null, null, null], "900 K": [null, null, null, null]}}, "conductivity_over_relaxation_time_1e18_per_ohm_m_s": {"300 K": [0.023, 0.23, 2.3, 21], "600 K": [0.021, 0.21, 2.1, 19], "900 K": [0.019, 0.19, 1.9, 17]}, "conductivity_over_relaxation_time_by_axis_1e18_per_ohm_m_s": {"a": {"300 K": [0.035, 0.35, 3.4, 31], "600 K": [0.032, 0.32, 3.2, 29], "900 K": [0.029, 0.29, 2.8, 26]}, "b": {"300 K": [0.034, 0.34, 3.4, 31], "600 K": [0.032, 0.32, 3.2, 29], "900 K": [0.029, 0.29, 2.8, 26]}, "c": {"300 K": [null, null, null, null], "600 K": [null, null, null, null], "900 K": [null, null, null, null]}}, "fermi_level_below_the_valence_band_top_eV": {"300 K": [-0.13, -0.07, -0.01, 0.11], "600 K": [-0.31, -0.2, -0.07, 0.09], "900 K": [-0.51, -0.33, -0.15, 0.07]}, "conductivity_mass_in_electron_masses": {"300 K": [1.2, 1.2, 1.2, 1.3], "600 K": [1.3, 1.3, 1.3, 1.5], "900 K": [1.5, 1.5, 1.5, 1.6]}, "seebeck_mass_in_electron_masses": {"300 K": [3.2, 3.2, 3.1, 2.2], "600 K": [2.6, 2.6, 2.5, 2.1], "900 K": [2.2, 2.2, 2.2, 1.9]}, "highest_power_factor_over_relaxation_time_1e10_W_per_m_K2_s": {"300 K": 17, "600 K": 30, "900 K": 38}, "doping_at_that_power_factor_per_cm3": {"300 K": 3e+20, "600 K": 5e+20, "900 K": 6e+20}, "seebeck_coefficient_at_that_power_factor_microvolt_per_K": {"300 K": 171, "600 K": 177, "900 K": 182}, "gap_of_these_bands_eV": 2.2}, "ground_state": {"method": "r²SCAN", "program": "dft", "energy_above_hull_meV_per_atom": 0, "magnetic_order": "none"}, "notes_on_the_results": {"notes": ["The bands are r²SCAN's, corrected by a fit to HSE06's own levels at 48 k-points. Near the edges the fit misses a point that is left out of it by about 7 meV, on average.", "The bands have a gap of 2.20 eV, against a gap of 0.98 eV in r²SCAN with spin–orbit coupling.", "The sums count the calculated bands' states within 1.2 eV of the band edges, with BoltzTraP2's limit on the Fermi function's argument (fd._FD_XMAX) set to 60. For the second set, our script finds the mean squared velocity at each energy in bins of 0.005 meV, on up to eight randomly shifted k-meshes.", "BoltzTraP2 interpolated the bands from 1,229 k-points that symmetry leaves distinct, and misses further points near the edges by about 1 meV. The crystal's lattice planes lie up to 13.1 Å apart, so each k-point near a band edge was put on a line of 16 across the zone, at right angles to those planes. As a check, the sums were repeated with lines of half as many, and with a Fourier series that is smoother from one line to the next, each time with other random shifts. That changes the given tables of Seebeck coefficients and conductivities by 3% or less, with a coefficient's size taken as at least 86 μV/K and at most 500. The values along an axis are null wherever it conducts under 2% as well as the best, since the fit's errors of a few meV can exceed the bands' own dispersion along it.", "The values without an axis are for grains of all orientations side by side. It can conduct under 5% as well along c as it does at best, so the coefficient there is of little use.", "The remaining notes are on the crystal's structure and ground state.", "At its size, the gap in r²SCAN is typically 20 to 40% too narrow, by our tests, and can be under half the real one."]}, "run_times": {"this_property": ["r²SCAN+SOC single point with band energies, 8 runs (18 atoms, 75 k-points): from 23 s (bands at 19 k-points) to 71 s (bands at 80 k-points) on 16 vCPUs (AMD EPYC), summing to 5.6 min.", "Gaussian-process model of a hybrid's correction to the bands, 4 runs: 1 to 3 s each on 4 vCPUs, summing to 8 s.", "HSE06+SOC single point with band energies, 6 runs (18 atoms, 12 k-points, light settings): from 75 s (bands at 6 k-points) to 1.9 min (bands at 9 k-points) on 32 vCPUs, summing to 9.1 min.", "r²SCAN+SOC single point with band energies, 12 runs (18 atoms, 75 k-points): from 49 s to 10 min (both of those: bands at 76 k-points) on 16 vCPUs (Intel Xeon), summing to 34 min.", "BoltzTraP2, band interpolation and Boltzmann transport, 3 runs (18 atoms, 16 bands): from 16 s (645 irreducible k-points) to 27 s (1,229 irreducible k-points) on 4 vCPUs (AMD EPYC), summing to 70 s.", "Together these used 15 vCPU-hours."]}}